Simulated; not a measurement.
{"film": "amorphous Ga–Zn oxide (Ga:Zn = 1:5)", "defect": "one H in an oxygen vacancy", "method": "Plane-wave PAW DFT in VASP 6.6.1, with the potentials In_d, Ga_d_GW, Zn, O and H, at 450 eV, in a periodic amorphous cell of about 72 metal atoms, made self-consistent at the one k-point (¼, ¼, ¼). Each run begins with a rough one in PBEsol, which in a charged cell gives a BRMIX warning, as it starts from neutral atoms. Every run is a single point at a structure that r²SCAN relaxed in our DFT code, in a cell that a learned potential had quenched. A defect's structure is a minimum from a search about one site. It needn't be the lowest there, nor its charge the stable one. The cell has one defect for about 100 O, and a uniform background cancels any charge. Its O are matched to the perfect film's by the least movement, which also names any vacant site, and a distance from the defect is from the nearest of that site and its H. r²SCAN and LAK are meta-GGAs, and HSE06 is a screened hybrid. A shift is a core electron's binding energy, as XPS sees it, less its element's mean in the perfect cell. An initial-state shift has no hole, and is that of the depth of r²SCAN's 1s level, for the metals too. A shift with the hole comes from the cost in total energy of taking an electron from one atom's O 1s, In 3d, Ga 2p or Zn 2p shell and out of the cell, while the valence electrons relax, without spin, and the atoms and the other core electrons are held. That cost less the 1s level's depth is set against its mean over eight O, or two atoms of that metal, drawn at random from the perfect cell, and the difference is added to the initial-state shift. A defect's cell is aligned with the perfect one on the levels of the half of the atoms that lie furthest from the defect. The atoms described are any hydroxyl's O, the nearest metal to any H on metal and, where electrons are trapped, the nearby metal or pair of metals whose spheres gain most s electrons in r²SCAN. Beside an H, those must also match the metals that hold the electrons in our DFT code. If that leaves no O or no metal, the most changed one is added, which is that within 4 Å whose 1s level the defect moves most, up or down. In, Ga and Zn count as bonded to O within 2.65, 2.35 and 2.5 Å, and to H within 2.45, 2.2 and 2.25, and H to O within 1.3.", "film's_making": "The film is modelled by 7 cubic, periodic and stoichiometric cells of 150 atoms, with no surface and no hydrogen of their own. A learned potential cooled each from a melt, at 30 K/ps from 1,900 to 700 K, at no pressure. Most compositions were cooled more slowly, but those like this one then tend to crystallise. 1 more of this film's cells was dropped for beginning to crystallise. r²SCAN relaxed the cells to zero pressure, though a cube keeps a shear stress of about 1 GPa, and aged them: it put a vacancy (neutral, and +2) or a proton at each O, or a hydride beside each metal atom, relaxed, undid that and relaxed again, and kept any form that was over 0.04 eV lower with no O–O or metal–metal bond. A wider search can still find lower ones. A sputtered or ALD film isn't made so, and its structure may differ.", "known_errors": "An initial-state shift can have the wrong sign beside a defect: in our first 450 or so defects, r²SCAN's hole added 0.4 to 1.0 eV at a hydroxyl, and took 0.3 to 1.0 eV from a metal with trapped electrons, 0.2 ± 0.1 from a hydride's metal and 0.1 ± 0.2 from an O beside a vacancy. Beside a charged defect that was alone, with no free carriers, the shifts would be roughly 0.2 eV higher for each positive charge and lower for each negative one, which can be 100% of them, and that isn't added. The few drawn atoms leave the zero of the shifts with a hole unsure by about 0.04 eV, or 8% of a shift of 0.5 eV. In five defects' cells, a cutoff of 600 eV or four k-points moved r²SCAN's shifts by at most 0.01 eV, or 2% of their mean size. Between gases, such shifts were within about 5% of those of PySCF with all electrons, though each metal had only two or three gases. No larger cell was tried, and no second code has repeated a film.", "lab_check": "Against hydroxyls' measured O 1s shifts in eight crystalline hydroxides and oxyhydroxides, r²SCAN's were 14% (0.16 eV) off on average, mostly too small, which passes our bar of 25%. LAK's and HSE06's were 12% off. In amorphous InGaZnO₄, ZnGa₂O₄ and ZnAl₂O₄, seven separations of O 1s from a metal's line, less the same in that metal's own oxide, were 92% (0.23 eV) off in r²SCAN, which misses that bar, though the sources themselves scatter by 0.1 to 0.3 eV. The shifts of metal–metal bonds in GaSe and InSe had the right sign and were 33% too small, but are too few for a test. No shift at a vacancy or a hydride was checked.", "series": "XPS shifts: single H atoms in oxygen vacancies in amorphous Ga–Zn oxide (Ga:Zn = 1:5)", "cell": {"name": "cell 3, site 90", "atoms_with_no_defect": "Ga12 Zn60 O78", "side_Å": 12.41, "film's_density_g/cm³": 5.27}, "charge": "+1", "hydrogen_is": "H on metal", "metals_about_the_vacant_site_in_the_perfect_film": "Zn4", "atoms_within_4_Å_of_the_defect_or_described_below,_by_their_numbers_in_this_cell,_xyz_in_Å": "the vacant site: 0.16 0.42 0.43; H 149: 0.00 0.00 0.00; Zn 45: 1.17 0.22 -1.16; Zn 22: -1.60 0.09 -0.47; Zn 38: 0.24 2.41 0.80; Zn 58: 0.45 0.10 2.77; O 128: 1.98 1.88 -0.22; O 117: -2.25 1.58 0.50; O 127: -2.06 -1.75 -0.16; O 109: -0.22 1.98 2.65; O 126: 2.26 -0.34 2.08; O 119: 2.59 -0.95 -0.73; Ga 0: -1.06 -2.44 1.28; O 141: -0.92 -1.29 2.71; O 124: 0.65 1.09 -2.81; Zn 13: 2.16 -2.00 0.91; Zn 44: 3.29 0.55 0.61; O 79: -0.44 3.24 -0.83; O 85: 0.59 -3.02 0.79; O 116: -2.20 0.09 -2.35; Zn 39: 1.44 2.83 -1.91; Ga 2: -0.80 0.19 -3.52; Zn 49: -1.89 -2.29 -2.10; O 107: 1.41 3.88 1.61; Zn 55: -2.39 3.12 -0.65", "atoms": [{"line": "O 1s of atom 141", "is": "the most changed O within 4 Å", "neighbours_(and_how_many_O_each_metal_has)": "Ga at 1.84 Å (4 O), Zn at 1.93 Å (4 O), Zn at 1.96 Å (4 O)", "from_the_defect_Å": 3.05, "in_the_perfect_film": "Ga at 1.89 Å (4 O), Zn at 1.96 Å (4 O), Zn at 2.08 Å (5 O), Zn at 2.23 Å (4 O)", "moved_from_there_Å": 0.52, "initial-state_shift_in_r²SCAN_eV": -0.05, "of_which_the_change_from_the_perfect_film_eV": -0.52, "shift_with_the_hole_eV": {"r²SCAN": -0.03, "LAK": -0.01, "HSE06": -0.04}}, {"line": "Zn 2p of atom 45", "is": "the nearest metal to an H on metal", "neighbours": "O at 1.89, 1.94 and 2.07 Å; H at 1.66 Å; nearest metal Zn at 2.73 Å", "from_the_defect_Å": 1.66, "in_the_perfect_film": "O at 1.89, 1.93, 1.95 and 2.11 Å; nearest metal Zn at 2.66 Å", "moved_from_there_Å": 0.25, "initial-state_shift_in_r²SCAN_eV": 0.75, "of_which_the_change_from_the_perfect_film_eV": 0.75, "shift_with_the_hole_eV": {"r²SCAN": 0.35, "LAK": 0.35, "HSE06": 0.37}}], "other_atoms_within_4_Å": {"columns": "the atom (and its neighbours), its distance from the defect in Å, its initial-state shift in r²SCAN, and the change in that from the perfect film, in eV", "rows": ["Zn 22 (3 O and 1 H, was 4 O) 1.67 0.41 0.61", "Zn 38 (4 O, was 5 O) 2.03 0.19 0.38", "Zn 58 (4 O, was 5 O) 2.38 0.16 0.28", "O 128 (Zn5) 2.42 -0.04 0.24", "O 117 (Zn3, was Zn4) 2.67 0.10 -0.06", "O 127 (GaZn3) 2.71 -0.14 -0.10", "O 109 (GaZn3) 2.74 0.27 0.32", "O 126 (Zn4) 2.77 0.06 0.20", "O 119 (GaZn3) 2.86 -0.23 0.14", "Ga 0 (4 O) 2.95 -0.61 -0.27", "O 124 (GaZn3) 3.08 0.22 -0.01", "Zn 13 (4 O) 3.08 -0.63 0.06", "Zn 44 (5 O) 3.14 -0.18 0.02", "O 79 (GaZn3) 3.15 0.11 -0.11", "O 85 (GaZn2) 3.18 -0.39 -0.04", "O 116 (GaZn3) 3.22 0.13 -0.13", "Zn 39 (5 O) 3.60 0.06 -0.11", "Ga 2 (4 O) 3.61 0.20 -0.09", "Zn 49 (5 O) 3.64 0.02 -0.09", "O 107 (GaZn3) 3.87 0.02 -0.15", "Zn 55 (4 O) 3.87 -0.23 -0.14"]}, "initial-state_shifts_in_r²SCAN_of_the_cell's_77_O": {"mean_change_from_the_perfect_film_of_the_12_within_4_Å_eV": -0.02, "greatest_eV": {"here": 1.03, "at_the_same_sites_in_the_perfect_film": 0.77}, "number_over_+0.8_eV": {"here": 1, "at_the_same_sites_in_the_perfect_film": 0}}, "rough_addition_to_the_shifts_beside_the_defect_if_it_were_alone,_with_no_background_or_free_carriers,_as_a_point_charge_in_the_film's_calculated_static_permittivity_eV": 0.24, "mean_seconds_for_one_hole_on_16_vCPUs,_with_the_last_two_starting_from_r²SCAN's_orbitals": {"the start in PBEsol": 220, "r²SCAN": 260, "LAK": 311, "HSE06": 2223}, "run_times": ["r²SCAN ground state, with core levels and field gradients, in VASP, 2 runs (150 atoms): 293 to 329 s each on 16 vCPUs (AMD EPYC).", "single points with a core hole in r²SCAN, then LAK, then HSE06, in VASP, 2 runs (150 atoms): 2,869 to 3,165 s each on 16 vCPUs (AMD EPYC, Intel Xeon).", "LAK ground state, with core levels and field gradients, in VASP (150 atoms): 478 s on 16 vCPUs (Intel Xeon).", "HSE06 ground state, with core levels and field gradients, in VASP (150 atoms): 2,453 s on 16 vCPUs (Intel Xeon)."]}